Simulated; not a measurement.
{"formula": "SmOF", "space_group": "R-3m", "property": "effective masses", "method": {"name": "r²SCAN without spin–orbit coupling or phonons, as the bare bands' conductivity masses, averaged over each edge's carriers at 300 K", "program": "Our DFT code and BoltzTraP2 26.3.1", "known_error": "We have no test with 4f electrons in the core, and in our tests against HSE06 with spin–orbit coupling, r²SCAN's mean masses were 8% off for the electrons of 12 semiconductors and 13% off for the holes of nine, which were mostly too light."}, "notes": ["A carrier's mass is the harmonic mean over directions.", "The distance to the next band is the least at one k-point, among the states within 0.1 eV of the edge.", "Real 4f levels, which are left out, can lie within the gap, and then take the place of a band edge.", "Values are capped at 50 mₑ. A heavier mass is only rough, and the interpolation's noise can make it far too light.", "Coordinates of k are in the reciprocal axes of the conventional cell.", "The remaining notes are on the crystal's structure and ground state.", "Sm is calculated as trivalent, with its 4f electrons held in the core, so their moment and levels are left out. Its PAW file is pslibrary's, regenerated with an added f projector that was set by agreement with VASP.", "Sm's empty 4f level may really lie below the conduction band, and narrow the gap.", "The gap in r²SCAN is usually too narrow, unless a real 4f level lies inside it."], "structure": {"cell": {"a": 3.898, "c": 19.401}, "sites": [["Sm", "6c", 0, 0, 0.2419], ["O", "6c", 0, 0, 0.1215], ["F", "6c", 0, 0, 0.3697]], "relaxed_in": "r²SCAN", "starting_structure": "a calculated one from the Materials Project"}, "values": {"electron_mass_mₑ": 1.2, "electron_masses_by_direction_mₑ": {"in the ab plane": 0.83, "along c": "over 50"}, "electron_density_of_states_mass_mₑ": 4.8, "effective_density_of_conduction_states_at_300_K_per_cm3": 2.7e+20, "conduction_bottom_at": "near k = (0.34, 0.34, 0)", "distance_to_the_next_conduction_band_eV": 1.5, "hole_mass_mₑ": 2.6, "hole_masses_by_direction_mₑ": {"in the ab plane": 1.8, "along c": "over 50"}, "hole_density_of_states_mass_mₑ": 8.1, "effective_density_of_valence_states_at_300_K_per_cm3": 5.8e+20, "valence_top_at": "near k = (0.34, 0.34, 0)", "distance_to_the_next_valence_band_eV": 0.47}, "ground_state": {"method": "r²SCAN", "program": "our DFT code", "energy_above_hull_meV_per_atom": 0, "magnetic_order_without_4f_moments": "none"}, "notes_on_the_results": {"notes": ["Electrons, whose edge lies at a point near k = (0.34, 0.34, 0): 0.83 mₑ in the ab plane and 150 along c, with a harmonic mean of 1.25. Their density-of-states mass, with all bands and valleys, is 4.85 mₑ. At the edge's own wavevector, the next band lies 1.72 eV higher. Among the states within 0.1 eV of the edge, that vertical distance falls to about 1.50 eV.", "Holes, whose edge lies at a point near k = (0.34, 0.34, 0): 1.77 mₑ in the ab plane and 560 along c, with a harmonic mean of 2.65. Their density-of-states mass, with all bands and valleys, is 8.08 mₑ. At the edge's own wavevector, the next band lies 0.75 eV lower. Among the states within 0.1 eV of the edge, that vertical distance falls to about 0.47 eV."]}, "run_times": {"this_property": ["Our DFT code, r²SCAN single point with band energies, 6 runs (6 atoms, 108 k-points): from 4 s (bands at 2 k-points) to 11 s (bands at 320 k-points) on 4 vCPUs (AMD EPYC), summing to 47 s.", "BoltzTraP2, band interpolation and Boltzmann transport (6 atoms, 3 bands, 334 irreducible k-points): 14 s on 4 vCPUs (AMD EPYC).", "Together these used 4.1 vCPU-minutes."]}}